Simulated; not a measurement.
{"formula": "Rb2ThF6", "space_group": "P-62m", "property": "infrared spectrum", "method": {"name": "r²SCAN, from the harmonic vibrations at Γ and the Born charges", "program": "dft", "known_error": "In our tests of r²SCAN on 200 measured infrared and Raman lines of 41 crystals, half of the frequencies were within 1.6% and nine in ten within 7%, soft ones worst, but no intensity was compared with a measurement."}, "notes": ["By symmetry, the optical modes are 2A1′ + 2E″, seen in Raman spectra alone; 3A2″, seen in infrared spectra alone; 6E′, seen in both Raman and infrared spectra; and A1″ + 2A2′, seen in neither.", "Only a few kinds of bond are examined in naming a mode's motion, so it may also stretch others.", "The lines are at their harmonic, transverse frequencies. Stability away from Γ wasn't calculated. Intensities are areas, averaged over directions and for a mole of the formula as it's written. A relative one has the largest as 100, and is null where symmetry forbids the line. Brackets give the direction of the field that is absorbed. Only the main shares of the kinetic energy are given.", "The values leave out spin–orbit coupling.", "The remaining notes are on the crystal's structure and ground state.", "The gap of a halide in r²SCAN is typically 25 to 35% too narrow, by our tests."], "caution": "Some of these results are doubtful; see the notes after them.", "structure": {"cell": {"a": 6.854, "c": 3.837}, "sites": [["Rb", "2c", "1/3", "2/3", 0], ["Th", "1b", 0, 0, 0.5], ["F", "3f", 0.2201, 0, 0], ["F", "3g", 0.6657, 0, 0.5]], "relaxed_in": "r²SCAN", "starting_structure": "a measured one from the Crystallography Open Database"}, "values": {"infrared_active_lines": 9, "strongest_line_cm-1": 332, "its_intensity_km_per_mol": 650, "total_intensity_km_per_mol": 2050, "highest_polar_longitudinal_frequency_cm-1": 428, "lines": [{"frequency_cm-1": 51, "symmetry": "A1″", "relative_intensity": null, "raman_active": false, "kinetic_energy": "Rb 100%"}, {"frequency_cm-1": 64, "symmetry": "A2″ (∥ c)", "relative_intensity": 1, "raman_active": false, "kinetic_energy": "Rb 65%, Th 30%"}, {"frequency_cm-1": 108, "symmetry": "E′ (⊥ c)", "relative_intensity": 0, "raman_active": true, "kinetic_energy": "Rb 96%"}, {"frequency_cm-1": 117, "symmetry": "E′ (⊥ c)", "relative_intensity": 19, "raman_active": true, "kinetic_energy": "Rb 66%, Th 22%"}, {"frequency_cm-1": 125, "symmetry": "A2′", "relative_intensity": null, "raman_active": false, "kinetic_energy": "F 100%"}, {"frequency_cm-1": 160, "symmetry": "A2″ (∥ c)", "relative_intensity": 97, "raman_active": false, "kinetic_energy": "F 75%, Th 23%", "motion": "stretches Th–F"}, {"frequency_cm-1": 167, "symmetry": "E′ (⊥ c)", "relative_intensity": 5, "raman_active": true, "kinetic_energy": "F 90%"}, {"frequency_cm-1": 182, "symmetry": "E″", "relative_intensity": null, "raman_active": true, "kinetic_energy": "F 100%"}, {"frequency_cm-1": 257, "symmetry": "A2′", "relative_intensity": null, "raman_active": false, "kinetic_energy": "F 100%"}, {"frequency_cm-1": 267, "symmetry": "E″", "relative_intensity": null, "raman_active": true, "kinetic_energy": "F 100%", "motion": "stretches Th–F"}, {"frequency_cm-1": 268, "symmetry": "E′ (⊥ c)", "relative_intensity": 70, "raman_active": true, "kinetic_energy": "F 83%, Th 17%"}, {"frequency_cm-1": 272, "symmetry": "A2″ (∥ c)", "relative_intensity": 23, "raman_active": false, "kinetic_energy": "F 98%", "motion": "stretches Th–F"}, {"frequency_cm-1": 306, "symmetry": "E′ (⊥ c)", "relative_intensity": 0, "raman_active": true, "kinetic_energy": "F 100%"}, {"frequency_cm-1": 332, "symmetry": "E′ (⊥ c)", "relative_intensity": 100, "raman_active": true, "kinetic_energy": "F 90%", "motion": "stretches Th–F"}, {"frequency_cm-1": 341, "symmetry": "A1′", "relative_intensity": null, "raman_active": true, "kinetic_energy": "F 100%", "motion": "stretches Th–F"}, {"frequency_cm-1": 442, "symmetry": "A1′", "relative_intensity": null, "raman_active": true, "kinetic_energy": "F 100%", "motion": "stretches Th–F"}]}, "ground_state": {"method": "r²SCAN", "program": "dft", "energy_above_hull_meV_per_atom": 0, "magnetic_order": "none"}, "notes_on_the_results": {"notes": ["The second strongest line, at 160 cm⁻¹, is 97% as strong as the strongest, so a small error could make them change places.", "The Born charges, as means over directions and each element's atoms, are 1.27 for Rb, 4.95 for Th and −1.25 for F. A line's dipole needn't follow from the mean Born charges, since their principal values run from −1.89 to −0.77 for F."]}, "run_times": {"this_property": ["r²SCAN DFPT Γ-point phonons, permittivity and Born charges with their ground state (9 atoms, 96 k-points, further k-points of its own for the field's response): 19 s on 16 vCPUs (AMD EPYC)."]}}